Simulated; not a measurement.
{"formula": "Cs3P2", "space_group": "C2/c", "property": "band gap", "method": {"name": "HSE06, without phonons or spin–orbit coupling", "program": "dft", "known_error": "We have no test on such magnets, and in our tests on 44 magnetic insulators of 3d metals HSE06 missed the measured gap by 0.7 eV on average."}, "notes": ["The least direct gap is taken within one spin.", "HSE06's band edges were sought on its k-mesh, at points where the ground state's bands lie at or near their edges, and where its own levels pointed to a narrower gap. So a place that symmetry doesn't fix is usually taken from those bands, and is only rough.", "Coordinates of k are in the reciprocal axes of the conventional cell."], "caution": "The crystal's structure or ground state is in some doubt; see the notes after the results.", "structure": {"cell": {"a": 9.02, "b": 9.242, "c": 9.224, "beta": 103.93}, "sites": [["Cs", "4e", 0, 0.1717, 0.25], ["Cs", "8f", 0.2081, 0.4591, 0.977], ["P", "8f", 0.0785, 0.2053, 0.6791]], "relaxed_in": "r²SCAN+rVV10", "starting_structure": "a calculated one, made by putting other elements into a structure from the Materials Project or the Crystallography Open Database and relaxing it with the learned potential PET-OMat"}, "values": {"band_gap_eV": 0.27, "gap_type": "indirect", "valence_top_at": "near k = (0.67, 0, −0.33)", "conduction_bottom_at": "zone-boundary point k = (0, 1, 0)", "least_direct_gap_eV": 0.32, "least_direct_gap_at": "zone-boundary point k = (0, 1, 0)", "sizes_of_the_largest_moments_within_atomic_spheres_μB": {"P": 0.14}}, "ground_state": {"method": "r²SCAN+rVV10", "program": "dft", "energy_above_hull_meV_per_atom": 0, "band_gap_eV": 0.0, "magnetic_order": "ferromagnetic", "kind_of_order_is_decided_in_this_method": false}, "notes_on_the_results": {"notes": ["Both edges belong to the minority spin.", "The remaining notes are on the crystal's structure and ground state.", "DFT often gives a metal weak moments that the real one lacks, so this one's may not be real."]}, "run_times": {"this_property": ["HSE06 single point with band energies, 2 runs (10 atoms, 45 k-points, spin-polarised): 45 s (bands at 12 k-points) and 58 s (bands at 5 k-points) on 16 vCPUs."]}}